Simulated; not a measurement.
{"formula": "CoGa2TiO6", "space_group": "R3", "property": "magnetic ordering temperature, exchange couplings and magnons", "method": {"name": "r²SCAN+U (U = 2.3 eV on Co and 1.4 eV on Ti) fit to collinear orders' energies, with a classical Monte Carlo", "program": "The DFT code and UppASD 6.0.2", "known_error": "On oxides and fluorides with a U it was mostly too low, and came within a quarter of the measured ordering temperature for 7 of 9 in our first test but only 1 of 11 in a second, where it gave 0.1 to 2 times the measured one, and it was far too high for a ferromagnetic iodide."}, "notes": ["The couplings are from the energies of collinear orders, with the relaxed crystal held. 18 runs were made, in cells of up to 40 atoms. The k-meshes have 24 to 60 points.", "The magnons are from linear spin-wave theory without anisotropy.", "The Curie–Weiss temperature is much rougher than an ordering temperature, and can have the wrong sign where couplings compete.", "A coupling's neighbours are the number of such pairs that an atom of its first site has, on average.", "With the same couplings, quantum spins S would have mean-field and Curie–Weiss temperatures (S + 1)/S times as large as these classical ones.", "With a U the couplings and magnons may still be too strong. Classical spins order too low, which can hide that in the temperature.", "The remaining notes are on the crystal's structure and ground state.", "In our tests on oxides, the gap in r²SCAN with a U missed measured ones by 0.5 eV on average, and was about as often too wide as too narrow.", "r²SCAN+U can choose the wrong magnetic order, or give one to a crystal that really has none."], "values": {"neel_temperature_K": 5.3, "mean_field_temperature_K": 6.7, "curie_weiss_temperature_K": -1.6, "model_keeps_the_order": true, "magnon_bandwidth_meV": 1.4, "fastest_magnon_speed_km_per_s": 0.49, "slowest_magnon_speed_km_per_s": 0.37, "mean_spins_with_what_they_induce_μB": {"Co": 3.0}, "chief_couplings": [{"pair": "Co–Co", "distance_Å": 5.05, "neighbours": 6, "spins": "parallel", "J_meV": 0.12}, {"pair": "Co–Co", "distance_Å": 5.39, "neighbours": 6, "spins": "opposed", "J_meV": -0.15}, {"pair": "Co–Co", "distance_Å": 7.39, "neighbours": 6, "spins": "opposed", "J_meV": -0.02}, {"pair": "Co–Co", "distance_Å": 8.74, "neighbours": 6, "spins": "parallel", "J_meV": -0.01}]}, "structure": {"cell": {"a": 5.047, "c": 13.611}, "sites": [["Co", "3a", 0, 0, 0], ["Ga", "3a", 0, 0, 0.2161], ["Ga", "3a", 0, 0, 0.7122], ["Ti", "3a", 0, 0, 0.5042], ["O", "9b", -0.0004, 0.3151, 0.1124], ["O", "9b", 0.049, 0.6857, 0.2751]], "relaxed_in": "r²SCAN+U (U = 2.3 eV on Co and 1.4 eV on Ti)", "starting_structure": "a calculated one from the Alexandria database"}, "ground_state": {"method": "r²SCAN+U", "program": "dft", "energy_above_hull_meV_per_atom": 63, "magnetic_order": "antiferromagnetic"}, "notes_on_the_results": {"notes": ["They are fitted to E = −Σ J e·e over pairs of unit vectors, so a positive J favours parallel spins. There are 6 couplings, out to 8.9 Å, which take in those of longer bonds. Of the couplings, 2 are too small to tell from none, and taken as none. The fit misses the energies by 0.01 meV per spin, where those energies span 1.1 meV per spin.", "All of one atom's couplings add up to: Co +1.73 meV. In such a sum each counts as positive where it favours this order. In the model, parallel spins lie 1.1 meV per spin above this order, with the structure held.", "In the model this order is stable against every small turn, so no spiral, canting or other order lies lower."]}, "run_times": {"this_property": ["r²SCAN+U single point, 2 runs (20 atoms, 49 k-points, spin-polarised): 23 to 25 s each on 4 vCPUs (AMD EPYC).", "r²SCAN+U single point, 16 runs (spin-polarised): from 15 s (20 atoms, 60 k-points) to 43 s (40 atoms, 30 k-points) on 16 vCPUs (AMD EPYC), summing to 8.3 min.", "UppASD, classical Heisenberg Monte Carlo temperature scan with the model's ground state and spin waves (2 spins and 24 couplings per cell, supercells of some thousands of spins): 23 s on 16 vCPUs (AMD EPYC).", "Together these used 2.4 vCPU-hours."]}}